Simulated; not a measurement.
{"formula": "CdF2", "space_group": "Fm-3m", "property": "the optical frequencies, with the atoms that move in each", "method": {"name": "lattice dynamics at Γ, starting from the crystal as relaxed in r²SCAN-L", "program": "VASP 6.6.1", "run_in": "r²SCAN-L", "as_run": ["VASP calculated the vibrations at Γ from displacements in r²SCAN-L, for the relaxed crystal."], "in_general": "The harmonic frequencies at the zone centre of the primitive cell are calculated in the ground state's own method and magnetic order, for a metal or an insulator. They leave out the longitudinal shift, anharmonicity and the rest of the zone, so they can't show that a crystal is stable. Against 15 or more crystals' measurements, r²SCAN's and HSE06's highest frequency was typically 2 or 3% off, more if soft. Our DFT code gives the force constants, or VASP the forces on displaced atoms, from which our own scripts take them. The scripts impose the crystal's symmetry and the acoustic sum rule, and find the modes."}, "notes": ["VASP calculated the vibrations at Γ from displacements in r²SCAN-L, for the relaxed crystal."], "structure": {"cell": {"a": 5.407}, "sites": [["Cd", "4a", 0, 0, 0], ["F", "8c", 0.25, 0.25, 0.25]], "relaxed_in": "r²SCAN-L", "starting_structure": "a measured one from the Crystallography Open Database"}, "values": {"lowest_optical_vibration_at_Γ_in_cm⁻¹": 216, "highest_vibration_at_Γ_without_the_longitudinal_shift_in_cm⁻¹": 302}, "notes_on_the_results": {"notes": ["Optical vibrations at Γ in cm⁻¹, each with the element that has the largest share of its kinetic energy: 216 (×3, 75% F), 302 (×3, 100% F). In a polar crystal these are the transverse frequencies.", "Each element's frequency in cm⁻¹, if one of its atoms moved in every primitive cell, all in step, with the other atoms held, as a root mean square over sites and directions: Cd 109 and F 251. That leaves out the forces between an atom and its own copies, the nearest 3.8 Å away, so an atom that moved alone could be far faster. The root mean square of all the frequencies at Γ, with the three acoustic ones as zero, is 215 cm⁻¹."]}, "run_times": {"this_calculation": ["VASP, r²SCAN-L forces in one displaced cell for Γ phonons, 4 runs (3 atoms, 6×6×6 k-mesh): 28 to 34 s each on 16 vCPUs, summing to 2.1 min."]}}